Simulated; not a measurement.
{"formula": "Y3RhAl3Sn2", "space_group": "P-62m", "property": "orbital make-up of the electronic states", "method": {"name": "r²SCAN, with Löwdin's projections of the states", "program": "our DFT code", "known_error": "In our tests on 61 crystals, our DFT code and VASP agreed within 0.05 eV on a centre and 1 point on a share nine times in ten, but another choice of orbitals often changes a share by 10 to 60% of itself, and typically moves a centre by 0.1 eV, or by 0.3 for an early metal's d and 0.7 for a metal's p."}, "notes": ["Our DFT code projects the states on free atoms' orbitals, made orthogonal by Löwdin's method, and our own script averages over energy, so counts and shares are approximate.", "A shell's centre is the mean energy of the middle 80% of its filled states, over all its element's atoms, and its marks are the means around their 10% and 90% points. Its count includes its share of the bonds, so a formally empty shell has one too.", "Energies are from the Fermi level, and states are counted down to −12 eV, or −17 for Y 4d, Al 3p, Sn 5s and Sn 5p. A shell may have gaps between its marks, so its centre is a mean and needn't be a level. Weight in a distant band can pull a mark far out, and the centre too.", "Densities of states are of both spins, and are converged to about 5%, except beside narrow peaks and in dips. Those at the Fermi level are averaged over about 0.1 eV, so beside a steep edge they take in its tail.", "The rest of the states lies in shells that aren't named, such as most elements' outer s, or in no orbital, as between the atoms. Most metals' empty p shells aren't projected on, so their neighbours' counts and shares take in part of that weight.", "The d shell of Y is wide enough to take in part of the neighbours' states, so its weight in the filled states and at the Fermi level can be too high.", "These states are calculated without spin–orbit coupling, which would split Sn 5p."], "values": {"filled_shells": {"Y 4d": {"electrons_per_atom": 2.1, "centre_eV": -2.5, "lower_mark_eV": -6.6, "upper_mark_eV": -0.5}, "Rh 4d": {"electrons_per_atom": 8.4, "centre_eV": -2.95, "lower_mark_eV": -4.3, "upper_mark_eV": -1.8}, "Al 3p": {"electrons_per_atom": 2.2, "centre_eV": -3.41, "lower_mark_eV": -7.7, "upper_mark_eV": -1.0}, "Sn 5s": {"electrons_per_atom": 1.2, "centre_eV": -8.19, "lower_mark_eV": -9.5, "upper_mark_eV": -4.5}, "Sn 5p": {"electrons_per_atom": 3.0, "centre_eV": -2.9, "lower_mark_eV": -5.7, "upper_mark_eV": -1.3}}, "states_at_the_fermi_level_per_eV_per_atom": 0.26, "mean_states_per_eV_per_atom_in_ranges_from_the_fermi_level": {"−1.5 to 0 eV": 0.4, "−0.3 to 0 eV": 0.25, "0 to 0.3 eV": 0.37, "0 to 1.5 eV": 0.48}, "shares_at_the_fermi_level_percent": {"Y 4d": 56, "Al 3p": 18, "Rh 4d": 10, "Sn 5p": 8, "Sn 5s": 1, "the rest": 7}, "states_at_the_fermi_level_per_eV_per_atom_of_its_element": {"Y 4d": 0.44, "Rh 4d": 0.24, "Al 3p": 0.14, "Sn 5s": 0.008, "Sn 5p": 0.091}}, "structure": {"cell": {"a": 7.219, "c": 4.342}, "sites": [["Y", "3f", 0.3965, 0, 0], ["Rh", "1a", 0, 0, 0], ["Al", "3g", 0.7808, 0, 0.5], ["Sn", "2d", "1/3", "2/3", 0.5]], "relaxed_in": "r²SCAN", "starting_structure": "a calculated one from the Alexandria database"}, "ground_state": {"method": "r²SCAN", "program": "our DFT code", "energy_above_hull_meV_per_atom": 54, "magnetic_order": "none"}, "notes_on_the_results": {"notes": ["Within 1.5 eV of the Fermi level the density of states, per eV and atom and averaged over about 0.1 eV, is highest (0.91) at the upper end of that range. Within 1.5 eV of the Fermi level it is lowest (0.23) at −0.50 eV."]}, "run_times": {"this_property": ["Our DFT code, r²SCAN single point with density of states (9 atoms, 288 k-points, 1,815-point k-mesh for the density of states): 21 s on 16 vCPUs (AMD EPYC)."]}}